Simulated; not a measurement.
{"formula": "Y2Ni6Ge3", "space_group": "P-62m", "property": "Bader charges", "method": {"name": "r²SCAN, with Bader's analysis of the density", "program": "our DFT code", "known_error": "In our tests on over 100 crystals, our DFT code's and VASP's mean charges of an element differed by 0.01 e in the median, and by about 0.3 e at most, in perchlorates, where our DFT code's match a calculation with all the electrons."}, "notes": ["A Bader charge is not an oxidation state: in a salt it's usually smaller, and in an alloy it also counts how the atoms share the space.", "Our own script averages the atoms' charges, and gives any maximum of the density on a bond between two like atoms of a non-metal or metalloid to those atoms.", "Electrons between the atoms, as in an electride, count as an atom's unless the density has a maximum there."], "caution": "The crystal's structure or ground state is in some doubt; see the notes after the results.", "values": {"mean_charges_e": {"Y": 1.72, "Ni": -0.3, "Ge": -0.54}, "mean_basin_volumes_Å3": {"Y": 14.5, "Ni": 14.0, "Ge": 17.7}}, "structure": {"cell": {"a": 6.92, "c": 4.006}, "sites": [["Y", "2c", "1/3", "2/3", 0], ["Ni", "3f", 0.1967, 0, 0], ["Ni", "3g", 0.7206, 0, 0.5], ["Ge", "3g", 0.3767, 0, 0.5]], "relaxed_in": "r²SCAN", "starting_structure": "a calculated one from the Alexandria database"}, "ground_state": {"method": "r²SCAN", "program": "our DFT code", "energy_above_hull_meV_per_atom": 90, "magnetic_order": "antiferromagnetic", "kind_of_order_is_decided_in_this_method": false}, "notes_on_the_results": {"notes": ["The remaining notes are on the crystal's structure and ground state.", "The magnetic order is undecided, since the lowest states are too close to rank with confidence. Only some starts reach its moments, and DFT often gives such a metal moments that the real one lacks, so this one's may not be real."]}, "run_times": {"this_property": ["Our DFT code, r²SCAN single point with Bader charges (22 atoms, 384 k-points, spin-polarised): 9.7 min on 16 vCPUs (Intel Xeon)."]}}